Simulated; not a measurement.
{"material": "A free film of monoclinic (P2₁/c) Hf0.5Zr0.5O2 with (-111) faces, 5 layers of cations thick, at its crystal's own lattice, with 2 × (O replaced by NH) on each face of the cell", "series": ["A free film of monoclinic (P2₁/c) Hf0.5Zr0.5O2 with (-111) faces, 5 layers of cations thick, at its crystal's own lattice, with both faces ended alike. What changes is the ending.", "A free film of a compound in the phase monoclinic (P2₁/c) with (-111) faces, 5 layers of cations thick, at its crystal's own lattice, with 2 × (O replaced by NH) on each face of the cell. What changes is the compound.", "A free film of monoclinic (P2₁/c) Hf0.5Zr0.5O2 with (-111) faces, 5 layers of cations thick, at its crystal's own lattice, with n × (O replaced by NH) on each face of the cell. What changes is the number n.", "A free film of Hf0.5Zr0.5O2 with faces that come from the fluorite cube's {111}, 5 layers of cations thick, at its crystal's own lattice, with 2 × (O replaced by NH) on each face of the cell. What changes is the phase and its face."], "method": "Plane-wave PAW DFT in VASP 6.6.1, with static nuclei and a 600 eV cutoff, on a neutral periodic film of Zr10Hf10O36N4H4 with 14 Å of vacuum and a dipole correction. It was cut from the crystal's r²SCAN+rVV10 structure (indexed on a cell of 5.107, 5.209 and 5.268 Å at 90.0°, 99.2° and 90.0°), with a face of 6.726 × 7.295 Å at 63.6°. Hf and Zr fill alternate planes, which cross the film. Energies are on a 1×2 k-mesh that is shifted off Γ. Levels are on a 2×2 one with Γ, which can miss a band's edge, and so are HSE06's energies, as differences from r²SCAN+rVV10's. One-shot HSE06 is HSE06's energy and levels on r²SCAN+rVV10's orbitals, without self-consistency. There is no vibrational energy, substrate or electrode. The learned potential PET-MAD, with an electrostatic term of ours, relaxed 1236 arrangements of a face on 1 cut of the crystal, with the inside held, and then 48 whole films. It also relaxed 1 start made from the forms that like films take at another thickness or strain, in a smaller cell or in a like compound, or from its own with Hf and Zr exchanged. With steps from PET-MAD, r²SCAN+rVV10 relaxed 6 structures, and this is the lowest that keeps the phase. The others ended +0.01, +0.15, +0.17, +0.21 and +0.35 eV from it. No larger cell was searched, and no other phase unless this film or a like one fell into it. Every atom was free, with no symmetry. The other functionals' values are single points on that structure and on its crystal's. By our own marks, a film keeps its phase if at most a twentieth of its middle layers' bonds break, as few are new, and as vectors they lie within 0.42 Å of the crystal's on average. A bond that moves by over 1.2 Å counts as broken.", "known_errors": ["We have no measured energy for this sort of ending.", "The crystals' ionisation energies in HSE06, one-shot or self-consistent, against 9 from photoemission on oxides and GaN: 7% off on average (our mark is 10%), and 3 are too large in size; the changes between them are 71% off (mark 50%), and 24 of 27 go the right way. This missed our marks.", "A search with twice the effort, from another seed, found a lower form, by over 0.02 J/m², in 3 of 34 films with an ending or moved ions that keep their phase. The largest gain was 0.09 J/m², or 8% of their mean surface energy.", "The records give the forms so found, but a film with no such start may have missed as much.", "With hydrogen on the faces, the levels depend on which of several nearly tied arrangements is lowest. In 33 of our first 94 watered films with several forms, those within 0.1 eV of each other differed by over 0.5 eV in the vacuum's step, and by up to 1.9 eV, or 30% of an ionisation energy.", "In PBEsol, Quantum ESPRESSO's energies for each area differ from VASP's by 1.1% on average, in 82 of our bare films.", "On average over the 306 of our bare Hf0.5Zr0.5O2 films that had both, one-shot HSE06 differs from self-consistent HSE06 by 0.2% in the energy for each area, +0.05 eV (+0.6%) in the ionisation energy and +0.13 eV (+2.4%) in the gap."], "thickness_at_the_crystal's_density_nm": 1.57, "r²SCAN+rVV10_phase": "Of the 50 bonds that its middle has as cut, it has broken 0, and it has made 0 new. As vectors they lie 0.05 Å from the crystal's. The coordination there is 6.7. So it keeps its phase.", "energies": {"about": "The film's energy over that of its crystal and the gases, for the area of its two faces, so it's their mean. The cell takes up 4 NH3 and gives off 4 H2O, as free molecules at 0 K.", "surface_energy_J_per_m2": {"r²SCAN+rVV10": 2.145, "r²SCAN": 1.937, "PBEsol": 1.771, "LDA": 1.991, "one-shot HSE06": 1.76, "spread_as_percent_of_the_main_value": 18}, "the_compound's_usual_phase": "monoclinic (P2₁/c)", "the_film's_energy_over_that_phase's_crystal_and_the_gases_meV_per_cation": {"r²SCAN+rVV10": 588.8, "r²SCAN": 531.5, "PBEsol": 486.0, "LDA": 546.4, "one-shot HSE06": 483.0}, "coverage": "4.55 × (O replaced by NH) per nm²", "energy_of_the_change_from_the_bare_film_eV": {"for": "each (O replaced by NH)", "r²SCAN+rVV10": 0.983, "r²SCAN": 1.016, "PBEsol": 0.884, "LDA": 0.891, "one-shot HSE06": 0.93, "methods_agree_on_the_sign": "yes"}}, "r²SCAN+rVV10_stress": {"about": "The film's stress beyond its crystal's, as the mean of its two faces. It's positive where a face would shrink, and x is along the cell's first axis.", "surface_stress_N_per_m": {"xx": 2.98, "yy": 2.65, "xy": -0.03}}, "levels_eV": {"the_top's_vacuum_over_the_bottom's": {"r²SCAN+rVV10": -0.02, "r²SCAN": -0.02, "PBEsol": -0.02, "LDA": -0.03}, "about_the_edges": "Against the vacuum beside each face. The film's own edges are its last filled and first empty levels, wherever in the film they lie. The crystal's edges are those of the bulk, placed by the mean potential at the middle layers' cations, so they leave out surface states and confinement.", "the_film's_own_edges": {"r²SCAN+rVV10": {"top": {"ionisation_energy": 5.55, "electron_affinity": 1.75}, "bottom": {"ionisation_energy": 5.58, "electron_affinity": 1.77}, "gap": 3.8}, "one-shot HSE06": {"top": {"ionisation_energy": 6.17, "electron_affinity": 1.3}, "bottom": {"ionisation_energy": 6.2, "electron_affinity": 1.33}, "gap": 4.87}}, "the_crystal's_edges": {"r²SCAN+rVV10": {"top": {"ionisation_energy": 6.08, "electron_affinity": 1.81}, "bottom": {"ionisation_energy": 6.11, "electron_affinity": 1.84}, "gap": 4.27}, "one-shot HSE06": {"top": {"ionisation_energy": 6.81, "electron_affinity": 1.37}, "bottom": {"ionisation_energy": 6.84, "electron_affinity": 1.39}, "gap": 5.44}}, "change_in_the_crystal's_ionisation_energy_from_the_bare_film_as_the_faces'_mean": {"r²SCAN+rVV10": -1.12, "one-shot HSE06": -1.12, "methods_agree_on_the_sign": "yes"}}, "r²SCAN+rVV10_structure": {"about": "Coordinations are Hoppe's effective ones, with their weighted bond lengths. An anion's charge is Bader's, with its hydrogens'. A face's anions are those down to 1.2 Å under its outer layer of cations.", "space_group_within_0.05_A": "P1", "its_cut_leaves_two_like_faces": true, "the_crystal": {"coordination": 6.7, "bond_A": 2.134, "bader_charge_e": 2.67, "anions": ["4 O on 3 cations at 2.09 Å, -1.31 e", "4 O on 4 cations at 2.20 Å, -1.36 e"]}, "layers_of_cations_from_the_top": {"coordination": [6.0, 6.8, 6.7, 6.8, 6.0], "bond_A": [2.143, 2.136, 2.132, 2.137, 2.142], "bader_charge_e": [2.59, 2.66, 2.66, 2.66, 2.59]}, "spacings_between_them_A": [3.122, 3.161, 3.159, 3.116], "their_changes_from_the_crystal's_percent": [-0.8, 0.5, 0.4, -1.0], "each_face's_anions_and_any_foreign_ones_inside": {"top": ["1 N on 4 cations at 2.14 Å, -1.70 e", "1 NH2 on 2 cations at 2.28 Å, -0.61 e", "5 O on 3 cations at 2.15 Å, -1.34 e", "1 O on 4 cations at 2.18 Å, -1.36 e"], "bottom": ["1 N on 4 cations at 2.12 Å, -1.69 e", "1 NH2 on 2 cations at 2.30 Å, -0.63 e", "5 O on 3 cations at 2.14 Å, -1.33 e", "1 O on 4 cations at 2.19 Å, -1.36 e"]}, "cell_A": [[6.726, 0.0, 0.0], [3.239, 6.537, 0.0], [0.0, 0.0, 30.8]], "fractional_positions": {"H": "0.8684 0.0982 0.7730; 0.7254 0.3483 0.7719; 0.9846 0.5458 0.2282; 0.8415 0.7947 0.2270", "N": "0.7717 0.2189 0.7541; 0.8001 0.5375 0.6841; 0.3708 0.8321 0.3239; 0.9361 0.6748 0.2464", "O": "0.1642 0.3416 0.7326; 0.6684 0.8800 0.7305; 0.3969 0.5219 0.7164; 0.1163 0.8965 0.7108; 0.3488 0.0641 0.6748; 0.7128 0.1774 0.6657; 0.0962 0.6091 0.6442; 0.4492 0.7206 0.6315; 0.0075 0.2373 0.6237; 0.6952 0.8856 0.6078; 0.4188 0.2643 0.5966; 0.0972 0.9118 0.5802; 0.6571 0.4373 0.5754; 0.0237 0.5464 0.5632; 0.3949 0.9656 0.5396; 0.7550 0.0886 0.5285; 0.3126 0.6125 0.5213; 0.9981 0.2570 0.5057; 0.7231 0.6331 0.4941; 0.4000 0.2833 0.4785; 0.9621 0.8048 0.4721; 0.3204 0.9232 0.4596; 0.6943 0.3391 0.4375; 0.0615 0.4560 0.4265; 0.6148 0.9837 0.4186; 0.3024 0.6246 0.4024; 0.0246 0.0054 0.3919; 0.7110 0.6511 0.3766; 0.2620 0.1818 0.3693; 0.6254 0.2806 0.3562; 0.9942 0.7167 0.3337; 0.9142 0.3608 0.3178; 0.5999 0.9999 0.2865; 0.3241 0.3727 0.2857; 0.0207 0.0354 0.2712; 0.5707 0.5375 0.2674", "Hf": "0.5083 0.2008 0.7147; 0.4778 0.7524 0.6985; 0.8149 0.5751 0.6158; 0.7717 0.1263 0.5997; 0.1167 0.9476 0.5107; 0.0742 0.4983 0.4980; 0.4181 0.3174 0.4096; 0.3811 0.8644 0.3933; 0.7118 0.6911 0.3049; 0.6820 0.2437 0.2926", "Zr": "0.0301 0.6483 0.7082; 0.9961 0.2119 0.6949; 0.3362 0.0274 0.6044; 0.2968 0.5756 0.5909; 0.6418 0.3952 0.5031; 0.5985 0.9449 0.4885; 0.9456 0.7659 0.4003; 0.9017 0.3178 0.3868; 0.2430 0.1333 0.3015; 0.2121 0.6925 0.2862"}}, "run_times": ["a crystal's r²SCAN+rVV10 relaxation in VASP, with steps from PET-MAD (12 atoms): 255 s on 16 vCPUs (AMD EPYC).", "a search of the faces with the learned potential PET-MAD, 5 runs (60 to 64 atoms): 226 to 853 s each on 16 vCPUs (AMD EPYC, Intel Xeon).", "a film's r²SCAN+rVV10 relaxation in VASP, with steps from PET-MAD, 7 runs (60 to 64 atoms): 570 to 1,131 s each on 16 vCPUs (AMD EPYC, Intel Xeon).", "relaxations with the learned potential PET-MAD, 3 runs (60 to 64 atoms): 32 to 37 s each on 8 vCPUs (AMD EPYC, Intel Xeon).", "a film's single points in VASP, in r²SCAN+rVV10, r²SCAN, PBEsol and the LDA, with Bader's charges by critic2, 2 runs (60 to 64 atoms): 1,096 to 1,228 s each on 16 vCPUs (AMD EPYC).", "a film's one-shot HSE06 single point in VASP, after one in r²SCAN+rVV10, 2 runs (60 to 64 atoms): 1,235 to 1,905 s each on 16 vCPUs (Intel Xeon).", "a crystal's single points in VASP, in r²SCAN+rVV10, r²SCAN, PBEsol and the LDA, with Bader's charges by critic2 (12 atoms): 233 s on 8 vCPUs (AMD EPYC).", "a crystal's one-shot HSE06 single point in VASP, after one in r²SCAN+rVV10, 2 runs (12 atoms): 210 to 269 s each on 8 vCPUs (AMD EPYC).", "a crystal's single points in VASP, in r²SCAN+rVV10, r²SCAN, PBEsol and the LDA, with Bader's charges by critic2 (12 atoms): 322 s on 16 vCPUs (AMD EPYC).", "a molecule's r²SCAN+rVV10 relaxation in VASP, and its single points in the other functionals, 2 runs (3 to 4 atoms): 344 to 457 s each on 16 vCPUs (AMD EPYC, Intel Xeon)."]}